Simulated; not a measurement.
{"material": "amorphous SiO₂/largely crystalline HfO₂ with an oxide layer of 50% Ga and 50% In", "family": "dipole layers between amorphous silica and largely crystalline hafnia", "design": {"dopant": "Ga", "codopant": "In", "share": 50}, "added_cations_1e14_per_cm2": {"Ga": 3.63, "In": 3.63}, "method": "Learned potentials made this structure. NEP89 quenched the two films, and PET-MAD relaxed them, and then, with every mass set to 25 u, melted the middle of the stack at 5000 K, held it at 3200 K for 4.5 ps, cooled it to 1400 K in 9 ps and then to 100 K, and relaxed it. r²SCAN at 500 eV (PAW, Γ point, dipole correction) then relaxed it for up to 12 steps, towards 0.12 eV/Å. Atoms tagged 0 stayed where the potentials put them, and those tagged 2 moved as one body. The undoped stacks' and crystalline oxides' values were calculated beforehand in the DFT code, with the same PAW files. A threshold shift is the vacuum step of a blank, which is the same stack with a layer of HfO₂, less this stack's.", "check_against_measurements": "This method missed its check: for six elements, differences between mean shifts were 0.32 V off, where 0.25 was allowed and predicting no change gives 0.44. That supports a large change's direction, and not its size. The other quantities are unchecked. No measured shift was compared for Ga. No measured shift was compared for In.", "limits": "There is no silicon channel, gate metal or fixed charge, and the layer was put at the interface by hand. The potentials have no explicit long-range electrostatics. PET-MAD's energies favour large dipoles more than r²SCAN's do, so it probably exaggerates differences between layers. The slab's free faces can set its gap. The melt's height is fixed by an assumed volume for each oxide, which the added thickness mostly repeats.", "note": "This is one small glass. Its step scatters from glass to glass by 0.6 to 1.2 V, depending on the layer, so only the mean of many is a prediction. A state's shares are as the DFT code divides it among the atoms, and another division would give other shares.", "zero_of_the_shifts": "The blank only adds HfO₂ to HfO₂, which should shift nothing, yet its vacuum step lies 0.26 ± 0.05 V from that of the stack with no layer, for an unknown cause. So the zero of these shifts is unsure by about that much, and those from the blank were mostly more negative than the measured ones. This layer's mean shift is negative from the blank and positive from the stack with no layer, so the calculation doesn't show which way it moves a threshold.", "threshold_shift_of_all_cells_V": {"mean": -0.091, "standard_error": 0.069, "cells": 128, "mean_from_the_stack_with_no_layer": 0.173}, "r2SCAN": {"vacuum_step_hafnia_less_silica_eV": 0.278, "slab_gap_eV": 2.216, "highest_filled_state_shares": {"O": 0.95, "Si": 0.0, "Hf": 0.05, "In": 0.0, "Ga": 0.0}, "lowest_empty_state_shares": {"O": 0.57, "Si": 0.06, "Hf": 0.05, "In": 0.28, "Ga": 0.04}, "threshold_shift_V": -1.922, "largest_force_left_eV_per_angstrom": 0.08, "dopants": {"Ga": {"effective_coordination_number": 4.09, "oxygen_bond_angstrom": 1.871, "share_of_its_oxygens_on_Si": 0.14, "share_of_its_oxygens_on_Hf": 0.86}, "In": {"effective_coordination_number": 4.86, "oxygen_bond_angstrom": 2.156, "share_of_its_oxygens_on_Si": 0.61, "share_of_its_oxygens_on_Hf": 0.5}}, "Si_O_Si_bridges": 42, "oxygens_on_one_Si": 12, "O_O_bonds": 0}, "structure_from_the_learned_potentials": {"cell_angstrom": [10.5, 10.5, 28.0], "elements": "O Si Si O O Si Si O O Si O O Si O O O O O Si O O O O O O O O O Si O O Si O O O Si Si O O O Si O O O Si O O Si O O Si Si Si O Si O O O O Si O O Si Si Si O Si Si O O O O O O Hf O Hf Hf O O O O Hf Hf O Hf O O O O O O Hf Hf O O Hf Hf O O Hf O O Hf Hf O O O O Hf Hf O O Hf O O Hf O O O O O Hf O O Hf O Hf O Hf O O O O Hf O O O Hf O O O O Hf O O O In O In Ga O Ga O Ga O In In Ga O O O O O", "tags": "01110100000101101000111101010101000000001111011110100011100101011101100111221122212122111222121122112212222111121121112212121211122222121122112111111111111111111111", "positions_angstrom": [[0.079, 10.281, 7.442], [6.455, 2.534, 13.816], [5.89, 6.062, 9.572], [0.702, 3.749, 9.644], [1.404, 2.57, 7.238], [7.09, 3.646, 8.752], [5.028, 10.358, 6.806], [2.867, 2.865, 5.128], [10.083, 4.404, 7.462], [9.795, 4.608, 5.85], [2.537, 8.238, 8.21], [8.511, 3.352, 9.48], [1.362, 2.436, 5.617], [9.589, 0.892, 9.823], [4.9, 1.027, 10.822], [9.0, 10.304, 5.283], [6.397, 7.586, 9.257], [5.268, 10.115, 8.385], [1.043, 3.939, 8.038], [8.203, 4.44, 5.499], [8.627, 9.131, 8.954], [3.12, 7.086, 11.909], [9.387, 5.14, 11.254], [0.899, 9.159, 9.86], [4.459, 1.349, 6.503], [2.018, 1.066, 10.639], [0.972, 0.906, 5.226], [4.044, 9.102, 10.516], [0.024, 10.211, 5.804], [1.642, 4.956, 12.179], [4.045, 9.175, 6.273], [5.287, 2.59, 11.052], [6.815, 3.069, 7.282], [0.403, 8.743, 5.283], [2.076, 5.134, 7.643], [9.358, 0.05, 8.494], [3.682, 5.298, 7.865], [0.218, 3.483, 5.09], [10.279, 6.094, 5.4], [7.656, 1.917, 5.163], [3.64, 8.63, 12.032], [0.442, 7.306, 12.386], [5.324, 3.62, 14.313], [3.998, 3.418, 11.571], [0.621, 7.326, 6.023], [4.314, 5.594, 9.34], [6.239, 5.726, 11.083], [5.14, 10.162, 9.988], [6.605, 9.714, 10.6], [2.228, 7.192, 5.813], [1.375, 10.168, 11.045], [4.264, 2.882, 5.974], [7.805, 0.562, 6.028], [8.265, 0.832, 7.573], [9.456, 1.04, 11.447], [5.906, 3.025, 9.647], [6.868, 5.229, 8.588], [6.435, 10.212, 6.024], [4.238, 3.925, 7.231], [1.608, 6.504, 11.589], [4.31, 6.599, 7.112], [1.304, 6.613, 9.98], [3.308, 7.849, 6.822], [9.715, 3.802, 10.463], [1.151, 7.841, 8.905], [10.031, 2.597, 11.594], [7.058, 3.302, 5.711], [7.55, 8.479, 9.974], [4.387, 6.114, 14.296], [5.545, 3.432, 5.094], [0.199, 7.421, 7.608], [0.031, 10.415, 11.957], [7.876, 4.355, 17.169], [7.666, 7.266, 16.406], [4.17, 3.805, 21.384], [0.288, 3.808, 22.859], [4.829, 10.34, 15.421], [1.232, 6.768, 16.421], [5.585, 5.56, 20.902], [3.056, 5.555, 21.096], [2.73, 0.304, 22.907], [2.997, 0.31, 15.039], [6.833, 2.054, 22.485], [8.951, 5.407, 18.504], [8.307, 5.555, 21.097], [6.834, 9.054, 22.485], [1.642, 7.905, 17.94], [9.851, 5.103, 14.159], [6.791, 9.233, 14.824], [7.979, 7.304, 22.909], [5.539, 3.808, 22.857], [5.583, 2.058, 20.899], [1.305, 1.173, 15.542], [1.585, 9.053, 22.486], [3.494, 2.774, 16.492], [0.175, 0.01, 14.574], [1.584, 5.554, 22.487], [4.171, 7.305, 21.386], [7.167, 6.185, 13.701], [6.868, 9.416, 18.437], [1.584, 2.054, 22.485], [0.288, 0.308, 22.858], [2.004, 2.555, 18.685], [9.422, 3.805, 21.385], [9.42, 7.307, 21.385], [0.288, 7.31, 22.861], [0.334, 2.059, 20.901], [4.418, 7.361, 19.174], [1.566, 2.776, 13.867], [0.261, 9.234, 18.524], [5.345, 5.667, 18.81], [3.057, 9.054, 21.097], [2.072, 5.154, 15.422], [8.854, 6.507, 12.683], [7.98, 0.304, 22.907], [4.94, 5.562, 16.837], [3.971, 4.43, 15.587], [4.54, 3.822, 19.157], [2.729, 7.302, 22.909], [3.056, 2.057, 21.096], [7.846, 2.873, 14.528], [8.306, 9.056, 21.097], [4.976, 9.272, 18.469], [2.73, 3.804, 22.91], [1.039, 0.361, 17.437], [9.42, 0.306, 21.384], [3.929, 0.269, 19.308], [3.86, 2.095, 18.358], [9.581, 3.694, 19.233], [4.169, 0.306, 21.384], [5.538, 0.309, 22.858], [0.335, 5.56, 20.902], [8.306, 2.056, 21.095], [5.538, 7.308, 22.86], [0.176, 2.033, 18.636], [0.335, 9.058, 20.901], [7.163, 6.371, 18.791], [9.47, 7.452, 19.124], [6.835, 5.554, 22.486], [5.585, 9.058, 20.902], [9.143, 8.278, 13.843], [5.028, 0.665, 17.152], [7.98, 3.804, 22.909], [9.055, 3.93, 15.712], [10.149, 5.635, 16.902], [4.723, 8.596, 16.49], [8.186, 7.871, 11.31], [5.415, 5.241, 12.792], [9.733, 0.357, 19.281], [5.873, 7.136, 15.354], [0.427, 8.921, 13.648], [6.428, 2.894, 12.197], [8.474, 8.671, 15.484], [9.432, 8.994, 17.025], [1.079, 4.558, 13.942], [2.215, 9.441, 12.285], [6.816, 9.854, 12.84], [2.027, 2.769, 11.775], [7.952, 8.061, 18.126], [8.115, 0.782, 12.214], [5.884, 1.036, 14.008], [1.209, 7.913, 14.951], [4.812, 8.975, 13.069], [10.355, 2.619, 16.488]]}, "structure_after_r2SCAN": {"cell_angstrom": [10.5, 10.5, 28.0], "elements": "O Si Si O O Si Si O O Si O O Si O O O O O Si O O O O O O O O O Si O O Si O O O Si Si O O O Si O O O Si O O Si O O Si Si Si O Si O O O O Si O O Si Si Si O Si Si O O O O O O Hf O Hf Hf O O O O Hf Hf O Hf O O O O O O Hf Hf O O Hf Hf O O Hf O O Hf Hf O O O O Hf Hf O O Hf O O Hf O O O O O Hf O O Hf O Hf O Hf O O O O Hf O O O Hf O O O O Hf O O O In O In Ga O Ga O Ga O In In Ga O O O O O", "tags": "01110100000101101000111101010101000000001111011110100011100101011101100111221122212122111222121122112212222111121121112212121211122222121122112111111111111111111111", "positions_angstrom": [[0.079, 10.281, 7.442], [6.487, 2.353, 13.754], [5.902, 6.06, 9.561], [0.704, 3.722, 9.632], [1.404, 2.57, 7.238], [7.095, 3.641, 8.75], [5.028, 10.358, 6.806], [2.867, 2.865, 5.128], [10.083, 4.404, 7.462], [9.795, 4.608, 5.85], [2.537, 8.238, 8.21], [8.515, 3.328, 9.456], [1.362, 2.436, 5.617], [9.6, 0.896, 9.81], [4.833, 1.006, 10.779], [9.0, 10.304, 5.283], [6.409, 7.579, 9.224], [5.268, 10.115, 8.385], [1.043, 3.939, 8.038], [8.203, 4.44, 5.499], [8.635, 9.125, 8.948], [3.094, 7.054, 11.862], [9.374, 5.147, 11.175], [0.888, 9.154, 9.841], [4.459, 1.349, 6.503], [2.004, 1.06, 10.588], [0.972, 0.906, 5.226], [4.057, 9.045, 10.472], [0.024, 10.211, 5.804], [1.619, 4.929, 12.112], [4.045, 9.175, 6.273], [5.29, 2.536, 11.012], [6.815, 3.069, 7.282], [0.403, 8.743, 5.283], [2.076, 5.134, 7.643], [9.358, 0.05, 8.494], [3.682, 5.298, 7.865], [0.218, 3.483, 5.09], [10.279, 6.094, 5.4], [7.656, 1.917, 5.163], [3.647, 8.579, 11.989], [0.417, 7.289, 12.336], [5.339, 3.397, 14.299], [4.033, 3.413, 11.533], [0.621, 7.326, 6.023], [4.326, 5.586, 9.332], [6.263, 5.731, 11.065], [5.126, 10.139, 9.981], [6.602, 9.732, 10.558], [2.228, 7.192, 5.813], [1.386, 10.158, 11.028], [4.264, 2.882, 5.974], [7.805, 0.562, 6.028], [8.265, 0.832, 7.573], [9.457, 1.022, 11.439], [5.91, 2.995, 9.618], [6.872, 5.22, 8.573], [6.435, 10.212, 6.024], [4.238, 3.925, 7.231], [1.59, 6.483, 11.555], [4.31, 6.599, 7.112], [1.293, 6.594, 9.944], [3.308, 7.849, 6.822], [9.714, 3.78, 10.444], [1.149, 7.838, 8.902], [10.005, 2.59, 11.584], [7.058, 3.302, 5.711], [7.536, 8.491, 9.957], [4.359, 5.889, 14.187], [5.545, 3.432, 5.094], [0.199, 7.421, 7.608], [0.044, 10.406, 11.931], [7.83, 4.192, 17.012], [7.658, 7.079, 16.331], [4.047, 3.646, 21.236], [0.165, 3.649, 22.711], [4.807, 10.151, 15.273], [1.164, 6.656, 16.379], [5.462, 5.401, 20.753], [2.933, 5.396, 20.948], [2.607, 0.145, 22.759], [2.995, 0.154, 14.854], [6.71, 1.895, 22.337], [8.845, 5.259, 18.373], [8.184, 5.397, 20.948], [6.711, 8.895, 22.337], [1.601, 7.796, 17.871], [9.842, 5.044, 14.054], [6.761, 9.062, 14.798], [7.856, 7.145, 22.76], [5.416, 3.649, 22.708], [5.46, 1.899, 20.751], [1.401, 1.109, 15.524], [1.462, 8.894, 22.338], [3.268, 2.558, 16.335], [0.218, -0.009, 14.529], [1.461, 5.395, 22.339], [4.048, 7.147, 21.238], [7.174, 6.052, 13.65], [6.741, 9.252, 18.256], [1.461, 1.896, 22.336], [0.166, 0.149, 22.71], [1.898, 2.486, 18.577], [9.298, 3.646, 21.236], [9.298, 7.148, 21.237], [0.165, 7.151, 22.713], [0.211, 1.9, 20.753], [4.306, 7.196, 19.013], [1.647, 2.772, 13.807], [0.212, 9.123, 18.448], [5.232, 5.502, 18.695], [2.934, 8.895, 20.948], [2.059, 5.09, 15.376], [8.853, 6.442, 12.663], [7.857, 0.145, 22.759], [4.897, 5.33, 16.709], [3.902, 4.215, 15.475], [4.424, 3.652, 18.995], [2.606, 7.143, 22.761], [2.933, 1.898, 20.947], [7.89, 2.724, 14.414], [8.183, 8.897, 20.948], [4.851, 9.105, 18.329], [2.607, 3.645, 22.762], [1.072, 0.236, 17.375], [9.297, 0.147, 21.235], [3.792, 0.1, 19.155], [3.724, 1.925, 18.242], [9.45, 3.537, 19.095], [4.046, 0.147, 21.236], [5.415, 0.15, 22.709], [0.212, 5.401, 20.754], [8.183, 1.897, 20.947], [5.415, 7.15, 22.712], [0.081, 1.915, 18.528], [0.212, 8.9, 20.752], [7.046, 6.21, 18.66], [9.376, 7.292, 19.002], [6.712, 5.395, 22.338], [5.462, 8.899, 20.754], [9.084, 8.269, 13.767], [4.904, 0.508, 16.998], [7.857, 3.645, 22.761], [9.065, 3.807, 15.61], [10.108, 5.474, 16.811], [4.639, 8.397, 16.349], [8.112, 7.913, 11.342], [5.459, 5.038, 12.733], [9.631, 0.22, 19.125], [5.832, 6.927, 15.309], [0.394, 8.899, 13.647], [6.44, 2.821, 12.146], [8.429, 8.524, 15.454], [9.393, 8.874, 16.954], [1.089, 4.539, 13.882], [2.243, 9.42, 12.232], [6.973, 9.623, 12.814], [2.055, 2.746, 11.738], [7.865, 7.914, 18.056], [8.115, 0.71, 12.18], [5.932, 0.85, 13.897], [1.107, 7.788, 14.897], [4.842, 8.876, 13.006], [10.348, 2.504, 16.392]]}, "run_times": ["melt and quench of 2 cells with the learned potential PET-MAD, 64 runs (164 atoms): 2,065 to 4,685 s each on 4 vCPUs (AMD EPYC, Intel Xeon).", "r²SCAN relaxation, 128 runs (164 atoms): 97 to 764 s each on 16 vCPUs (AMD EPYC, Intel Xeon).", "HSE06 single point, 4 runs (164 atoms): 404 to 773 s each on 16 vCPUs (AMD EPYC, Intel Xeon)."]}